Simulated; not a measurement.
{"material": "amorphous SiO₂/largely crystalline HfO₂ with an oxide layer of 75% Dy and 25% Sn", "family": "dipole layers between amorphous silica and largely crystalline hafnia", "design": {"dopant": "Dy", "codopant": "Sn", "share": 25}, "added_cations_1e14_per_cm2": {"Dy": 5.44, "Sn": 1.81}, "method": "Learned potentials made this structure. NEP89 quenched the two films, and PET-MAD relaxed them, and then, with every mass set to 25 u, melted the middle of the stack at 5000 K, held it at 3200 K for 4.5 ps, cooled it to 1400 K in 9 ps and then to 100 K, and relaxed it. r²SCAN in our DFT code at 500 eV (PAW, Γ point, dipole correction) then relaxed it for up to 12 steps, towards 0.12 eV/Å. Atoms tagged 0 stayed where the potentials put them, and those tagged 2 moved as one body. The undoped stacks' and crystalline oxides' values were calculated beforehand in our DFT code, with the same PAW files. A threshold shift is the vacuum step of a blank, which is the same stack with a layer of HfO₂, less this stack's. The learned potential is poor for open 4f shells, so it melted Y in place of Dy, and only the DFT relaxation tells the two apart. There Dy is trivalent, with its 4f electrons held in the core, so their levels are left out of the gap.", "check_against_measurements": "This method missed its check: for six elements, differences between mean shifts were 0.32 V off, where 0.25 was allowed and predicting no change gives 0.44. That supports a large change's direction, and not its size. The other quantities are unchecked. Measured with Dy alone, in other stacks: about −0.25 V from a 1 nm cap, of which an unknown share reached the interface (Van Elshocht et al., Journal of Vacuum Science and Technology B 27, 209, 2009). No measured shift was compared for Sn.", "limits": "There is no silicon channel, gate metal or fixed charge, and the layer was put at the interface by hand. The potentials have no explicit long-range electrostatics. PET-MAD's energies favour large dipoles more than r²SCAN's do, so it probably exaggerates differences between layers. The slab's free faces can set its gap. The melt's height is fixed by an assumed volume for each oxide, which the added thickness mostly repeats.", "note": "This is one small glass. Its step scatters from glass to glass by 0.6 to 1.2 V, depending on the layer, so only the mean of many is a prediction. A state's shares are as our DFT code divides it among the atoms, and another division would give other shares.", "caution": "Some of these results are doubtful; see the notes after them.", "zero_of_the_shifts": "The blank only adds HfO₂ to HfO₂, which should shift nothing, yet its vacuum step lies 0.26 ± 0.05 V from that of the stack with no layer, for an unknown cause. So the zero of these shifts is unsure by about that much, and those from the blank were mostly more negative than the measured ones. This layer's mean shift is negative from the blank and positive from the stack with no layer, so the calculation doesn't show which way it moves a threshold.", "threshold_shift_of_all_cells_V": {"mean": -0.245, "standard_error": 0.073, "cells": 123, "mean_from_the_stack_with_no_layer": 0.01}, "r2SCAN": {"vacuum_step_hafnia_less_silica_eV": -1.065, "slab_gap_eV": 3.524, "highest_filled_state_shares": {"O": 0.94, "Si": 0.0, "Hf": 0.01, "Dy": 0.05, "Sn": 0.0}, "lowest_empty_state_shares": {"O": 0.59, "Si": 0.02, "Hf": 0.12, "Dy": 0.08, "Sn": 0.19}, "threshold_shift_V": -0.726, "largest_force_left_eV_per_angstrom": 0.076, "dopants": {"Dy": {"effective_coordination_number": 4.71, "oxygen_bond_angstrom": 2.254, "share_of_its_oxygens_on_Si": 0.14, "share_of_its_oxygens_on_Hf": 0.67}, "Sn": {"effective_coordination_number": 5.12, "oxygen_bond_angstrom": 2.044, "share_of_its_oxygens_on_Si": 0.0, "share_of_its_oxygens_on_Hf": 0.78}}, "Si_O_Si_bridges": 48, "oxygens_on_one_Si": 2, "O_O_bonds": 0}, "structure_from_the_learned_potentials": {"cell_angstrom": [10.5, 10.5, 29.0], "elements": "O O Si O Si O Si O O O O Si O Si O O Si O O O O O O Si O O O O Si O O O Si Si Si O O Si O O Si O Si O O Si Si O O Si O Si Si O Si Si O O O O O O O O O O O Si O O Si Si Hf O O Hf O Hf Hf O O O O O O Hf O Hf O O O O O Hf Hf O Hf Hf O O Hf Hf O O Hf Hf Hf O O Hf O Hf O O O O O O Hf Hf O O O Hf O Hf O O O O O O O O O O O O Hf O O O Hf Hf O O Dy O O O O Sn Dy Dy O O Dy O O Dy Sn O O O Dy", "tags": "111000110001001010101111110011110111101001001100010100001011100110110101222222112212222211212222122111211211212111222212121211211121111121121121111111111111111111111", "positions_angstrom": [[7.07, 2.653, 10.228], [3.323, 5.481, 10.074], [0.474, 6.194, 10.638], [10.055, 2.446, 8.854], [4.059, 4.326, 5.904], [10.076, 6.903, 7.696], [3.314, 6.076, 11.7], [8.016, 1.349, 12.299], [9.13, 8.247, 5.818], [6.52, 6.773, 7.659], [8.006, 0.011, 5.75], [4.287, 8.726, 10.316], [5.602, 4.932, 5.839], [1.937, 6.441, 5.597], [1.122, 7.319, 9.656], [5.473, 0.71, 6.487], [6.422, 5.37, 11.77], [7.048, 4.171, 7.891], [7.26, 6.738, 12.128], [9.766, 10.467, 7.603], [8.906, 0.354, 10.028], [5.52, 7.95, 9.708], [3.496, 9.505, 9.167], [3.079, 0.603, 9.259], [4.829, 3.516, 9.271], [9.803, 6.916, 11.532], [3.003, 5.303, 5.058], [2.064, 6.485, 7.222], [8.946, 0.176, 11.624], [6.08, 4.932, 17.944], [2.059, 3.408, 9.17], [7.017, 3.991, 12.462], [3.913, 1.186, 6.331], [8.341, 7.668, 11.334], [6.404, 3.843, 9.338], [4.714, 9.685, 11.578], [1.563, 5.782, 11.781], [9.46, 9.825, 6.113], [6.652, 5.212, 10.173], [7.665, 1.368, 7.944], [1.809, 9.397, 5.854], [8.055, 7.793, 9.728], [6.841, 5.403, 6.836], [6.835, 9.361, 7.863], [8.404, 9.169, 11.965], [0.554, 3.339, 9.762], [6.793, 7.977, 8.718], [0.389, 10.054, 5.329], [3.007, 0.001, 5.621], [4.239, 0.811, 12.022], [3.948, 2.685, 5.612], [3.427, 4.282, 8.988], [1.074, 7.456, 8.057], [0.328, 6.162, 5.292], [9.141, 1.09, 8.619], [9.542, 6.713, 6.17], [10.491, 1.214, 14.679], [3.537, 4.511, 7.385], [4.07, 1.218, 10.365], [5.445, 1.91, 12.309], [10.461, 4.857, 9.889], [3.166, 1.264, 7.776], [1.465, 8.93, 7.417], [0.634, 2.666, 11.244], [3.439, 7.723, 11.297], [2.218, 7.992, 5.092], [0.024, 0.237, 12.051], [6.892, 2.464, 11.844], [8.254, 5.712, 6.056], [1.584, 0.623, 9.924], [6.946, 0.243, 6.993], [1.225, 1.159, 11.439], [9.865, 8.874, 23.504], [2.861, 2.377, 21.935], [8.11, 4.781, 23.931], [8.114, 0.966, 22.416], [9.859, 2.379, 21.932], [4.612, 0.966, 22.419], [3.869, 8.565, 13.393], [8.368, 1.219, 20.362], [2.862, 7.624, 21.919], [1.113, 10.018, 23.936], [5.42, 8.005, 17.966], [8.116, 10.023, 23.937], [9.863, 5.097, 22.116], [6.364, 8.875, 23.508], [6.362, 10.351, 22.127], [1.115, 6.212, 22.399], [5.169, 2.376, 16.375], [7.999, 3.694, 19.436], [4.61, 10.022, 23.942], [2.668, 8.983, 18.517], [9.868, 7.625, 21.916], [2.864, 3.63, 23.517], [6.362, 3.633, 23.512], [8.111, 2.337, 23.888], [2.671, 2.682, 19.803], [9.861, 3.631, 23.514], [9.864, 10.351, 22.12], [10.428, 9.348, 19.509], [4.638, 10.068, 18.346], [6.217, 8.286, 16.131], [4.614, 2.335, 23.892], [8.165, 8.273, 18.313], [6.196, 4.461, 19.833], [1.113, 0.966, 22.414], [9.756, 2.656, 19.714], [1.14, 6.678, 20.152], [1.113, 7.576, 23.875], [9.617, 7.603, 19.804], [1.113, 4.775, 23.932], [1.067, 5.192, 18.578], [2.156, 8.896, 14.344], [1.876, 0.586, 16.53], [6.363, 5.098, 22.111], [8.116, 7.582, 23.87], [6.358, 2.377, 21.932], [2.865, 5.095, 22.118], [3.174, 7.443, 19.657], [8.114, 6.215, 22.397], [3.091, 6.568, 13.358], [4.614, 4.779, 23.933], [7.878, 6.317, 20.243], [2.863, 8.873, 23.507], [1.103, 1.276, 20.182], [8.486, 10.326, 19.004], [1.109, 2.332, 23.889], [4.905, 6.298, 20.257], [9.88, 1.184, 18.244], [6.601, 0.296, 18.35], [6.365, 7.628, 21.918], [8.258, 2.913, 16.129], [0.312, 5.074, 15.34], [0.042, 9.373, 16.992], [2.891, 6.051, 18.218], [2.255, 3.509, 18.0], [4.617, 7.582, 23.87], [4.762, 9.003, 20.124], [6.478, 7.869, 19.802], [2.863, 10.35, 22.123], [10.166, 3.834, 17.952], [4.554, 3.387, 19.737], [4.614, 6.214, 22.397], [1.256, 0.007, 18.426], [7.771, 9.539, 15.958], [7.654, 6.723, 16.103], [0.539, 2.961, 15.944], [8.003, 9.021, 20.52], [2.728, 3.265, 15.421], [2.565, 1.109, 12.352], [4.953, 10.052, 16.35], [9.187, 7.951, 16.512], [7.002, 1.241, 16.238], [8.226, 4.708, 17.2], [10.136, 8.15, 14.732], [3.279, 0.984, 18.848], [4.06, 4.164, 16.958], [5.253, 7.857, 14.509], [10.035, 6.546, 17.994], [0.963, 6.512, 13.994], [0.656, 9.971, 15.15], [0.984, 3.929, 20.177], [4.85, 5.508, 12.068], [4.328, 0.136, 13.63], [3.6, 1.292, 15.338]]}, "structure_after_r2SCAN": {"cell_angstrom": [10.5, 10.5, 29.0], "elements": "O O Si O Si O Si O O O O Si O Si O O Si O O O O O O Si O O O O Si O O O Si Si Si O O Si O O Si O Si O O Si Si O O Si O Si Si O Si Si O O O O O O O O O O O Si O O Si Si Hf O O Hf O Hf Hf O O O O O O Hf O Hf O O O O O Hf Hf O Hf Hf O O Hf Hf O O Hf Hf Hf O O Hf O Hf O O O O O O Hf Hf O O O Hf O Hf O O O O O O O O O O O O Hf O O O Hf Hf O O Dy O O O O Sn Dy Dy O O Dy O O Dy Sn O O O Dy", "tags": "111000110001001010101111110011110111101001001100010100001011100110110101222222112212222211212222122111211211212111222212121211211121111121121121111111111111111111111", "positions_angstrom": [[7.076, 2.658, 10.219], [3.306, 5.518, 10.061], [0.507, 6.227, 10.669], [10.055, 2.446, 8.854], [4.059, 4.326, 5.904], [10.076, 6.903, 7.696], [3.365, 6.125, 11.692], [8.013, 1.363, 12.302], [9.13, 8.247, 5.818], [6.52, 6.773, 7.659], [8.006, 0.011, 5.75], [4.315, 8.762, 10.293], [5.602, 4.932, 5.839], [1.937, 6.441, 5.597], [1.137, 7.337, 9.655], [5.473, 0.71, 6.487], [6.457, 5.377, 11.756], [7.048, 4.171, 7.891], [7.269, 6.756, 12.116], [9.766, 10.467, 7.603], [8.906, 0.366, 10.032], [5.524, 7.944, 9.699], [3.504, 9.528, 9.154], [3.066, 0.614, 9.256], [4.834, 3.553, 9.289], [9.813, 6.956, 11.514], [3.003, 5.303, 5.058], [2.064, 6.485, 7.222], [8.94, 0.18, 11.627], [6.596, 5.258, 17.81], [2.064, 3.415, 9.172], [7.059, 4.005, 12.459], [3.913, 1.186, 6.331], [8.351, 7.685, 11.321], [6.412, 3.857, 9.339], [4.788, 9.741, 11.521], [1.613, 5.89, 11.825], [9.46, 9.825, 6.113], [6.71, 5.219, 10.164], [7.665, 1.368, 7.944], [1.809, 9.397, 5.854], [8.062, 7.809, 9.718], [6.841, 5.403, 6.836], [6.835, 9.361, 7.863], [8.379, 9.183, 11.962], [0.558, 3.347, 9.766], [6.793, 7.977, 8.718], [0.389, 10.054, 5.329], [3.007, 0.001, 5.621], [4.247, 0.845, 11.983], [3.948, 2.685, 5.612], [3.426, 4.303, 8.995], [1.074, 7.456, 8.057], [0.328, 6.162, 5.292], [9.141, 1.09, 8.619], [9.542, 6.713, 6.17], [10.876, 1.51, 14.579], [3.537, 4.511, 7.385], [4.068, 1.253, 10.335], [5.431, 1.982, 12.282], [10.503, 4.874, 9.937], [3.166, 1.264, 7.776], [1.465, 8.93, 7.417], [0.628, 2.669, 11.244], [3.489, 7.767, 11.278], [2.218, 7.992, 5.092], [0.018, 0.235, 12.056], [6.9, 2.486, 11.832], [8.254, 5.712, 6.056], [1.569, 0.629, 9.914], [6.946, 0.243, 6.993], [1.214, 1.162, 11.435], [10.391, 9.264, 23.392], [3.387, 2.767, 21.823], [8.636, 5.171, 23.819], [8.64, 1.357, 22.304], [10.385, 2.769, 21.82], [5.138, 1.357, 22.307], [4.064, 8.622, 13.365], [8.882, 1.614, 20.252], [3.387, 8.015, 21.807], [1.639, 10.409, 23.824], [5.894, 8.387, 17.884], [8.642, 10.413, 23.825], [10.389, 5.487, 22.004], [6.89, 9.266, 23.396], [6.888, 10.742, 22.014], [1.64, 6.602, 22.287], [5.678, 2.718, 16.213], [8.524, 4.097, 19.359], [5.136, 10.412, 23.829], [3.181, 9.364, 18.42], [10.394, 8.015, 21.804], [3.389, 4.02, 23.405], [6.888, 4.023, 23.4], [8.637, 2.727, 23.776], [3.169, 3.074, 19.689], [10.387, 4.021, 23.402], [10.39, 10.741, 22.008], [10.935, 9.737, 19.398], [5.146, 10.459, 18.264], [6.573, 8.634, 16.006], [5.14, 2.725, 23.78], [8.64, 8.678, 18.239], [6.711, 4.847, 19.698], [1.639, 1.356, 22.302], [10.274, 3.048, 19.619], [1.665, 7.069, 20.021], [1.639, 7.966, 23.762], [10.13, 7.987, 19.703], [1.639, 5.165, 23.82], [1.557, 5.58, 18.442], [2.388, 8.913, 14.366], [2.313, 0.9, 16.383], [6.889, 5.488, 21.999], [8.642, 7.973, 23.758], [6.884, 2.768, 21.82], [3.391, 5.485, 22.006], [3.694, 7.806, 19.519], [8.64, 6.606, 22.285], [3.262, 6.646, 13.349], [5.14, 5.169, 23.821], [8.389, 6.714, 20.131], [3.388, 9.264, 23.395], [1.623, 1.66, 20.06], [9.005, 10.719, 18.916], [1.634, 2.722, 23.777], [5.433, 6.687, 20.134], [10.399, 1.563, 18.122], [7.114, 0.694, 18.238], [6.891, 8.018, 21.806], [8.824, 3.244, 16.088], [0.621, 5.375, 15.46], [0.481, 9.705, 16.887], [3.4, 6.422, 18.088], [2.727, 3.874, 17.89], [5.142, 7.972, 23.758], [5.288, 9.423, 20.029], [6.992, 8.267, 19.714], [3.389, 10.74, 22.011], [10.664, 4.189, 17.903], [5.048, 3.783, 19.586], [5.139, 6.604, 22.285], [1.75, 0.365, 18.306], [8.142, 9.883, 15.826], [8.039, 7.091, 16.04], [0.96, 3.216, 15.931], [8.533, 9.415, 20.432], [3.153, 3.549, 15.348], [2.572, 1.102, 12.304], [5.41, 10.414, 16.254], [9.547, 8.344, 16.427], [7.516, 1.606, 16.163], [8.772, 5.091, 17.086], [10.396, 8.492, 14.62], [3.781, 1.386, 18.681], [4.556, 4.472, 16.86], [5.505, 8.049, 14.484], [10.485, 6.916, 17.907], [1.168, 6.777, 14.021], [1.041, 10.267, 15.03], [1.513, 4.336, 20.076], [4.879, 5.478, 12.013], [4.359, 0.196, 13.576], [4.068, 1.605, 15.26]]}, "notes_on_the_results": {"known_limit": "Where our DFT code holds a lanthanide's 4f shell in the core, it uses pslibrary's PAW files with an added f projector. That projector was set by agreement with VASP, so a repeat in VASP isn't wholly independent. "}, "run_times": ["melt and quench of 2 cells with the learned potential PET-MAD, 64 runs (165 atoms): 2,145 to 5,283 s each on 4 vCPUs (AMD EPYC, Intel Xeon).", "r²SCAN relaxation in our DFT code, 126 runs (165 atoms): 118 to 1,327 s each on 16 vCPUs (AMD EPYC, Intel Xeon).", "HSE06 single point in our DFT code, 4 runs (165 atoms): 868 to 1,175 s each on 16 vCPUs (AMD EPYC, Intel Xeon)."]}